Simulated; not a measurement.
{"property": "capture of carriers at a defect's level", "host": "orthorhombic Si₂N₂O", "formula": "Si2N2O", "space_group": "Cmc2_1", "defect": "an interstitial H", "symbol": "H_i", "level": "(0/-1)", "series": ["Capture at the levels of H_i in orthorhombic Si₂N₂O", "Capture at the (0/-1) level of H_i in orthorhombic Si₂N₂O, alone and with a neighbouring defect", "Capture at the (0/-1) level of interstitials in orthorhombic Si₂N₂O", "Capture at the (0/-1) level of interstitial H, in several hosts"], "method": "Every value is calculated by DFT, and not measured, in our plane-wave PAW DFT code. Each is under its method's name: the screened hybrid HSE06; DD-r²SCAN, which is r²SCAN with a share of 1/ε∞ = 0.311 of unscreened exact exchange; the middle-range hybrid HISS; or plain r²SCAN, whose gap is too narrow. The cell has 160 sites, on r²SCAN's lattice, with one mean-value k-point and smooth cutoffs centred on 510 eV (HSE06 and HISS) and 540 eV (DD-r²SCAN and r²SCAN). Each charge's start came from a search of many sites, shapes and spins in r²SCAN and HSE06, on an earlier build. HSE06 relaxed those starts. To find two states that a downhill path joins, one charge's structure is then given the other charge and relaxed. Each method relaxed both states at those spins, and followed each along the line through the minima, with closed shells kept unpolarised. Lower electronic states were searched for at both minima's structures, and not at the other points. The points take a looser SCF tolerance than the default, which moved a test's energy by under 0.2 meV. Where the carrier leaves its orbital on the defect, the difference of the two curves is extended as a straight line. Levels have Kumagai and Oba's correction (Phys. Rev. B 89, 195205), and count from that method's own band edges. The ions beyond the cell are added, as a second vibration that a point charge displaces, to the relaxation energies, Huang–Rhys factors, light, barriers and cross-sections. Cross-sections follow Alkauskas, Yan and Van de Walle (Phys. Rev. B 90, 075202), on each method's anharmonic curves. All take HSE06's electron–phonon coupling with the bands within 26 meV of the edge, uncorrected for the cell's charge, and a point charge's Sommerfeld factor at HSE06's harmonic mean mass. That analysis is by our own code. There is no spin–orbit coupling, dispersion term, vibrational entropy or narrowing of the gap by vibrations.", "lab_check": {"result": "This kind missed most of the marks that were set before it was compared with measurements. Only its levels passed. The figures are HSE06's, mostly for Si, Ge and GaN, and no gate oxide or silicon nitride was checked.", "levels": "Passed in HSE06 and DD-r²SCAN, and missed in the other two. 55 of 57 were found, and missed by 0.13 eV on average (10% of the gap), and by up to 0.67. DD-r²SCAN's missed by 0.13, HISS's by 0.18 and r²SCAN's by 0.28. Differences within a host missed by 0.14 eV, which is 90% of their mean size, though those over 0.2 eV had the right sign in 93% of pairs. The only three in oxides (Ga₂O₃ and ZnO) were all about 0.4 eV too shallow (34 to 71% of their depth). HSE06's gaps of GaN and AlN are 8% too narrow, and the other hybrids' 5 to 16% too wide. Oxides' gaps may be further off.", "relaxation_energies": "Missed. 20 were too large by 0.17 eV on average (53% of the measured mean), as an offset and not a factor, and the other hybrids' were larger still. In GaN about 0.07 eV of that comes from how the measured ones are defined. Changes within a host were good to 28%, and those over 0.1 eV had the right sign in 96% of pairs. Ten phonon energies were 37% too low, largely as they leave out the ions beyond the cell.", "light": "Missed. All 16 energies were too low, by 0.45 eV on average (17%; DD-r²SCAN's missed by 12% and HISS's by 11%) and by up to 1.3 in ZnO, though changes over 0.2 eV within a host all had the right sign. Ten widths in GaN were within 11% on average, but their order was unreliable.", "cross_sections": "Missed badly. 30 of 44 got a value. The 16 that release under three times their relaxation energy were off by a median factor of 10, and by up to 10⁵. The other 14 were off by a median factor of about 6,000, and by up to 10¹⁰ or more, nearly all too low, as were all 7 at attractive centres.", "barriers": "Missed. The cross-sections' own had a value for only 11, which missed by 0.02 eV on average, or as much as their size. Of the 16 classical barriers on the curves, 8 were under 0.1 eV, and the rest were 0.12 to 2.3 eV. So a high barrier or a small cross-section here doesn't show that the real capture is slow."}, "known_error": "A random sample, of 69 levels of 25 defects, was repeated in HSE06 in a cell about twice as large, at one k-point. In gaps over 2 eV the levels moved by 0.3% of the gap on average, the relaxation energies by 1.5% of their mean and the barriers by 5% of theirs. In narrower gaps those were 1.3%, 7% and 27%, the last mostly in a few cases. Cross-sections typically moved under twofold, but at worst by over 10⁵ (in Ge). By the later, fuller set of those repeats, about one in nine distances between the minima, and one in seven Huang–Rhys factors, moved by 10% or more. Searching 26 crossings in all coordinates changed their barriers by about 20% of their mean, and lowered 5 by over 0.1 eV. In a small cell, VASP's HSE06 repeated 172 sums of the two relaxation energies to 0.3% of their mean in the wider gaps, and to 0.5% in the narrower. In one more it ended in another electronic state, and was 55% higher. A barrier that rests on an extended curve is rough. Searching 61 defects again, with three times the random moves, found a lower state at 7 of their 183 stable charges (4%).", "definitions": "Q is the mass-weighted distance along the straight line from the higher charge's minimum (x = 0) to the lower's (x = 1). A charge's relaxation energy is its energy at the other's structure above its own minimum. Its phonon energy is from the cell's curvature along Q about that minimum, and its Huang–Rhys factor counts the phonons in its relaxation. A barrier on the curves is the least classical energy at which the two states meet, with the carrier at its band's edge. Tunnelling or a crossing off the line can make a real activation energy far lower, and a repulsive centre's field adds to it. Marcus's is (released − λ)²/4λ, for the mean relaxation energy λ, where the two are within twofold. A capture is inverted if it releases more than the final charge's relaxation energy. Light's energies are vertical ones, between the level and that band's edge. They're given where they lie in the gap and both charges keep the carrier on the defect, and don't show that it glows. A width is at half height, for a Gaussian. It takes one vibration along the line for all those in the cell, and so is narrower than they would give wherever soft and stiff ones both take part. A cross-section is for direct capture by many phonons alone, into one final structure, and is the coefficient over √(3kT/m), with the density-of-states mass. It leaves out capture through excited or hydrogen-like states, other vibrations, Auger capture and light, so a real one can be far larger. The carrier is taken to be in its band, though many oxides trap holes by themselves. A host's atom between the sites, with an empty site beside it, has sometimes just swung aside by about 1 Å, with its bonds whole. A small v is a vacancy.", "notes_with_values_in_HSE06_unless_they_name_another_method": ["Some of these results are doubtful; see the notes after them."], "band_gap_eV": {"HSE06": 6.6, "DD-r²SCAN": 8.05, "HISS": 7.43, "r²SCAN": 5.63}, "level_above_valence_band_eV": {"HSE06": 3.21, "DD-r²SCAN": 4.24, "HISS": 3.86, "r²SCAN": 2.61}, "distance_between_the_minima_u½Å": {"HSE06": 3.53, "DD-r²SCAN": 3.51, "HISS": 3.5, "r²SCAN": 3.56}, "longest_move_of_an_atom_Å": {"HSE06": 1.42, "DD-r²SCAN": 1.43, "HISS": 1.43, "r²SCAN": 1.42}, "part_of_each_relaxation_energy_from_ions_beyond_the_cell_eV": 0.24, "states": [{"charge": 0, "net_spin_μB": 1, "structure_in_HSE06": "One H lies between the sites, with 2 O at 2.35 to 2.44 Å and 2 N at 2.55 Å.", "relaxation_energy_eV": {"HSE06": 2.3, "DD-r²SCAN": 2.62, "HISS": 2.69, "r²SCAN": 2.08}, "phonon_energy_meV": {"HSE06": 49, "DD-r²SCAN": 51, "HISS": 51, "r²SCAN": 48}, "Huang_Rhys_factor": {"HSE06": 44.0, "DD-r²SCAN": 49.0, "HISS": 50.0, "r²SCAN": 40.0}}, {"charge": -1, "net_spin_μB": 0, "structure_in_HSE06": "One H lies between the sites, with 1 Si at 1.52 Å.", "relaxation_energy_eV": {"HSE06": 2.45, "DD-r²SCAN": 2.33, "HISS": 2.35, "r²SCAN": 2.4}, "phonon_energy_meV": {"HSE06": 103, "DD-r²SCAN": 105, "HISS": 106, "r²SCAN": 103}, "Huang_Rhys_factor": {"HSE06": 23.0, "DD-r²SCAN": 22.0, "HISS": 22.0, "r²SCAN": 23.0}}], "electron_capture": {"reaction": "H_i(0) + e⁻ → H_i(-1)", "centre": "neutral", "energy_released_eV": {"HSE06": 3.39, "DD-r²SCAN": 3.8, "HISS": 3.57, "r²SCAN": 3.02}, "Marcus's_barrier_eV": {"HSE06": 0.11, "DD-r²SCAN": 0.18, "HISS": 0.11, "r²SCAN": 0.07}, "emitted_light_eV": {"HSE06": 0.94, "DD-r²SCAN": 1.47, "HISS": 1.22, "r²SCAN": 0.62}, "absorbed_light_that_frees_the_carrier_eV": {"HSE06": 5.69, "DD-r²SCAN": 6.42, "HISS": 6.26, "r²SCAN": 5.1}, "doubts_on_the_cross_section": "With the coupling at H_i(0) instead, HSE06 gives 1.7e-18 cm².", "direct_multiphonon_cross_section_at_300_K_cm²": {"HSE06": 4.5e-16, "DD-r²SCAN": 4.7e-19, "HISS": 1.4e-17, "r²SCAN": 1.4e-14}, "its_range_among_the_hybrids_in_decades": 3.0, "in_HSE06": {"coupling_eV_per_u½Å": 0.16, "coupling_taken_at": "H_i(-1)", "Sommerfeld_factor_at_300_K": 1.0, "coefficient_at_300_K_cm³_per_s": 7.7e-09, "cross_section_cm²": {"150 K": 5.4e-16, "450 K": 5e-16}, "its_activation_energy_near_300_K_eV": 0.0}}, "hole_capture": {"reaction": "H_i(-1) + h⁺ → H_i(0)", "centre": "attractive", "energy_released_eV": {"HSE06": 3.21, "DD-r²SCAN": 4.24, "HISS": 3.86, "r²SCAN": 2.61}, "barrier_rests_on_an_extended_curve_in": "HSE06 and r²SCAN", "barrier_on_the_curves_eV": {"HSE06": "0.3 to 0.5, by where the extension begins"}, "Marcus's_barrier_eV": {"HSE06": 0.07, "DD-r²SCAN": 0.32, "HISS": 0.18, "r²SCAN": 0.02}, "emitted_light_eV": {"HSE06": 0.91, "DD-r²SCAN": 1.62, "HISS": 1.17, "r²SCAN": 0.53}, "its_width_at_0_K_eV": {"HSE06": 0.6, "DD-r²SCAN": 0.66, "HISS": 0.67}, "absorbed_light_that_frees_the_carrier_eV": {"HSE06": 5.66, "DD-r²SCAN": 6.58, "HISS": 6.21, "r²SCAN": 5.01}, "doubts_on_the_cross_section": "An attractive centre often captures much faster through its hydrogen-like states. A value over 1.8e-14 cm² passes what s-wave scattering allows at 300 K, so it only shows that the capture is very fast.", "direct_multiphonon_cross_section_at_300_K_cm²": {"DD-r²SCAN": 4.4e-18, "HISS": 8.5e-16, "r²SCAN": 1e-13}, "its_range_among_the_hybrids_in_decades": 2.3, "in_HSE06": {"coupling_eV_per_u½Å": 0.021, "coupling_taken_at": "H_i(0)", "Sommerfeld_factor_at_300_K": 41.0}}, "agreement_between_methods": {"the_level_lies": {"in the gap's lower half": "HSE06 and r²SCAN", "in the gap's upper half": "DD-r²SCAN and HISS"}, "the_lower_barrier_on_the_curves_is": {"the electron's": "DD-r²SCAN", "the hole's": "HISS and r²SCAN"}, "the_electron's_capture_is": {"inverted": "HSE06, DD-r²SCAN, HISS and r²SCAN"}, "the_hole's_capture_is": {"inverted": "HSE06, DD-r²SCAN, HISS and r²SCAN"}, "range_of_λ_among_the_hybrids_as_percent_of_its_mean": 6}, "atoms_in_HSE06": {"orbital_that_takes_the_carrier": "By Löwdin's projections at x = 0.5 and one k-point, which can make like atoms differ, it has 70% on H1 (mostly s), 7% on O1 (mostly p) and 7% on Si1 (mostly p), and 1% on the half of the atoms that is furthest from the defect.", "bonds_and_near_distances_that_change_most_Å_from_0_to_-1": ["Si1–H1 3.034 → 1.520", "Si1–N4 1.725 → 1.978", "Si1–N3 1.719 → 1.785", "Si1–N1 1.723 → 1.771", "Si1–O1 1.619 → 1.662", "Si2–N5 1.722 → 1.760"], "columns": "atom | place at x = 0, in Å from the defect's middle | move to x = 1, in Å | moments at x = 0 and 1, in μB | Bader charges likewise", "nearest_atoms": ["O1 | 0.00 -2.33 0.24 | -0.12 -0.28 0.33 | 0.04 0.00 | -1.70 -1.69", "N1 | 2.48 -1.34 0.74 | 0.09 0.01 0.02 | 0.01 0.00 | -2.39 -2.39", "N2 | 2.48 0.02 -1.68 | 0.11 0.03 -0.03 | 0.01 0.00 | -2.39 -2.39", "Si1 | 1.57 -2.59 -0.01 | -0.21 0.31 -0.10 | 0.01 0.00 | 3.24 3.17", "N3 | 1.95 -2.73 -1.68 | 0.01 -0.01 -0.04 | 0.00 0.00 | -2.39 -2.38", "N4 | 1.96 -4.09 0.75 | -0.01 0.10 -0.05 | 0.00 0.00 | -2.39 -2.34", "Si2 | 1.57 -4.24 2.41 | -0.02 0.04 -0.08 | 0.00 0.00 | 3.24 3.22", "N5 | 2.49 -5.48 3.17 | -0.01 0.03 -0.02 | 0.00 0.00 | -2.39 -2.39"]}, "curves_in_HSE06": {"columns": "x | Q in u½Å | the cell's energy in eV above its own minimum, of H_i(0) | of H_i(-1). Brackets mark a point that the curve leaves out, as one charge's electrons are changing their state there or before it, and a dash one that wasn't obtained.", "points": ["-0.75 | -2.64 | 2.635 | 6.219", "-0.57 | -2.01 | 1.427 | 4.559", "-0.39 | -1.38 | 0.625 | 3.379", "-0.21 | -0.73 | 0.162 | 2.637", "0.00 | 0.00 | 0.000 | 2.211", "0.10 | 0.35 | 0.034 | 2.095", "0.20 | 0.71 | 0.129 | 1.999", "0.30 | 1.06 | 0.275 | 1.887", "0.40 | 1.41 | 0.459 | 1.728", "0.50 | 1.77 | 0.666 | 1.499", "0.60 | 2.12 | 0.885 | 1.192", "0.70 | 2.47 | 1.114 | 0.826", "0.80 | 2.83 | 1.363 | 0.447", "0.90 | 3.18 | 1.662 | 0.134", "1.00 | 3.53 | 2.056 | 0.000", "1.11 | 3.91 | (2.635) | 0.211", "1.18 | 4.16 | (3.145) | 0.625", "1.25 | 4.43 | – | 1.417", "1.34 | 4.72 | – | 2.597"]}, "host_crystal": {"primitive_cell_Å": ["0.0000 0.0000 4.8559", "4.4423 2.7505 0.0000", "-4.4423 2.7505 0.0000"], "supercell_matrix": [[-2, 2, 1], [-2, -2, -1], [0, -2, 1]], "nearest_image_Å": 13.5, "means_over_directions_in_r²SCAN": {"optical_permittivity": 3.21, "static_permittivity": 5.98, "mean_longitudinal_optical_phonon_meV": 130}, "masses_of_one_band_and_valley_in_HSE06": {"electron": {"density_of_states": 0.46, "harmonic_mean": 0.46}, "hole": {"density_of_states": 2.3, "harmonic_mean": 2.3}}}, "notes_on_the_results": {"notes_with_values_in_HSE06_unless_they_name_another_method": ["H_i(0) is never the lowest charge (a negative U), by at least 0.60 eV: +1 and -1 are equal at 3.80 eV from the valence band's edge.", "In HSE06 the range of the hole's barrier includes an extension from a point at which two orbitals seem to mix, which tends to be too high.", "In HSE06, DD-r²SCAN, HISS and r²SCAN an atom moves by over 0.6 Å, so one straight vibration describes the change only roughly.", "In DD-r²SCAN and HISS the carrier moves to other atoms on the way to the valence band, and the curves follow it. Its first orbital might give a lower barrier."]}, "run_times": ["HSE06 relaxation and search for lower electronic states in our DFT code, 3 runs (161 atoms): 18 to 30 s each on one H200.", "HSE06 in our DFT code: both charges' relaxations, the points of both curves, and the searches for lower electronic states (161 atoms): 159 s on one H200.", "HSE06 relaxation of the perfect supercell, and band edges in the primitive cell, in our DFT code (160 atoms): 15 s on one H200.", "HSE06 electron–phonon couplings with the band edges in our DFT code (161 atoms): 121 s on one H200.", "DD-r²SCAN in our DFT code: both charges' relaxations, the points of both curves, and the searches for lower electronic states (161 atoms): 290 s on one H200.", "DD-r²SCAN relaxation of the perfect supercell, and band edges in the primitive cell, in our DFT code (160 atoms): 26 s on one H200.", "HISS in our DFT code: both charges' relaxations, the points of both curves, and the searches for lower electronic states (161 atoms): 238 s on one H100.", "HISS relaxation of the perfect supercell, and band edges in the primitive cell, in our DFT code (160 atoms): 36 s on one H200.", "r²SCAN in our DFT code: both charges' relaxations, the points of both curves, and the searches for lower electronic states (161 atoms): 673 s on 32 vCPUs (AMD EPYC).", "r²SCAN relaxation of the perfect supercell, and band edges in the primitive cell, in our DFT code (160 atoms): 18 s on 32 vCPUs (AMD EPYC)."]}